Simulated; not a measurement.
{"series": "NH₃ splitting across the bonds of amorphous SiOₓ with x = 1.75", "what_changes": "the bond", "about": "These values are gathered from the members' own records, and the series may have further members that aren't given here. A pair of members is compared in the methods that have both. The methods disagree on it if two put it in opposite orders, each by more than any stated margin, and it's otherwise too close to tell if one is within that margin. Signs are counted likewise. A percentage is null where the mean size is within the margin. Agreement between methods doesn't show that they're right.", "quantities": [{"quantity": "the lowest top over the free gas, in eV", "methods_and_checks": ["Plane-wave PAW DFT in VASP 6.6.1, at Γ, in periodic amorphous cells with no surface, which a learned potential quenched or annealed and DFT relaxed. The learned potential PET-MAD searched the bonds, and r²SCAN+rVV10 repeated a few. The other methods are single points at its structures. A molecule H–Y splits across a bond M–X, to give M–Y and X–H. It reacts, with no second one to help it, and energies have no zero-point term. A top is a path's highest saddle, and its barrier counts from the lowest minimum found before it, inside the film. A lowest value is among the few bonds that DFT repeated, and a typical one is a mean over about three near the potential's median. Energies over the free gas include the strain of making room in a cell of fixed volume, which a surface would spare, and which can outweigh the bonds' own energies in a dense film or for a large molecule. At a metal, Y usually ends among several cations, of which M is only one and needn't be the nearest, so a film's different bonds can give much the same products. In a silicate X may have no second Si, so that the reaction there cuts no bridge between two Si. These reactions missed our thin check against measurements: the lowest energies of reaction were about 1.1 eV (530%) too low, the measured ones lay between our lowest and typical ones, and one of three orders was wrong. In small molecules all four functionals put such tops about 0.2 eV (15%) under CCSD(T)'s, so their agreement doesn't bound the error. A typical value is also unsure by about 0.2 eV (11 to 27%), from the choice of bonds. In films with a metal, a harder search moved values by up to 0.4 eV (about half their size), and a large molecule's typical ones by far more."], "members": [{"member": "Si–O", "r²SCAN+rVV10": 0.4, "r²SCAN": 0.61, "rev-vdW-DF2": 0.39, "PBE0-D3(BJ)": 0.4}, {"member": "Si–Si", "r²SCAN+rVV10": 1.32, "r²SCAN": 1.58, "rev-vdW-DF2": 1.29, "PBE0-D3(BJ)": 1.41}], "agreement": {"margin": 0.1, "all methods": {"on_each_member's_sign": {"agree": 2, "disagree": 0}, "on_each_pair's_order": {"agree": 1, "disagree": 0}}, "r²SCAN against r²SCAN+rVV10": {"on_each_member's_sign": {"agree": 2, "disagree": 0}, "on_each_pair's_order": {"agree": 1, "disagree": 0}, "mean_difference": 0.235, "mean_absolute_difference_as_percent_of_the_mean_size": 27.3, "mean_absolute_difference_in_changes_between_members_as_percent_of_their_mean_size": 5.4}, "rev-vdW-DF2 against r²SCAN+rVV10": {"on_each_member's_sign": {"agree": 2, "disagree": 0}, "on_each_pair's_order": {"agree": 1, "disagree": 0}, "mean_difference": -0.02, "mean_absolute_difference_as_percent_of_the_mean_size": 2.3, "mean_absolute_difference_in_changes_between_members_as_percent_of_their_mean_size": 2.2}, "PBE0-D3(BJ) against r²SCAN+rVV10": {"on_each_member's_sign": {"agree": 2, "disagree": 0}, "on_each_pair's_order": {"agree": 1, "disagree": 0}, "mean_difference": 0.045, "mean_absolute_difference_as_percent_of_the_mean_size": 5.2, "mean_absolute_difference_in_changes_between_members_as_percent_of_their_mean_size": 9.8}}}, {"quantity": "the barrier at the bond with the lowest top, in eV", "methods_and_checks": ["Plane-wave PAW DFT in VASP 6.6.1, at Γ, in periodic amorphous cells with no surface, which a learned potential quenched or annealed and DFT relaxed. The learned potential PET-MAD searched the bonds, and r²SCAN+rVV10 repeated a few. The other methods are single points at its structures. A molecule H–Y splits across a bond M–X, to give M–Y and X–H. It reacts, with no second one to help it, and energies have no zero-point term. A top is a path's highest saddle, and its barrier counts from the lowest minimum found before it, inside the film. A lowest value is among the few bonds that DFT repeated, and a typical one is a mean over about three near the potential's median. Energies over the free gas include the strain of making room in a cell of fixed volume, which a surface would spare, and which can outweigh the bonds' own energies in a dense film or for a large molecule. At a metal, Y usually ends among several cations, of which M is only one and needn't be the nearest, so a film's different bonds can give much the same products. In a silicate X may have no second Si, so that the reaction there cuts no bridge between two Si. These reactions missed our thin check against measurements: the lowest energies of reaction were about 1.1 eV (530%) too low, the measured ones lay between our lowest and typical ones, and one of three orders was wrong. In small molecules all four functionals put such tops about 0.2 eV (15%) under CCSD(T)'s, so their agreement doesn't bound the error. A typical value is also unsure by about 0.2 eV (11 to 27%), from the choice of bonds. In films with a metal, a harder search moved values by up to 0.4 eV (about half their size), and a large molecule's typical ones by far more."], "members": [{"member": "Si–O", "r²SCAN+rVV10": 1.01, "r²SCAN": 1.01, "rev-vdW-DF2": 1.02, "PBE0-D3(BJ)": 1.0}, {"member": "Si–Si", "r²SCAN+rVV10": 2.01, "r²SCAN": 2.02, "rev-vdW-DF2": 1.9, "PBE0-D3(BJ)": 2.06}], "agreement": {"margin": 0.1, "all methods": {"on_each_member's_sign": {"agree": 2, "disagree": 0}, "on_each_pair's_order": {"agree": 1, "disagree": 0}}, "r²SCAN against r²SCAN+rVV10": {"on_each_member's_sign": {"agree": 2, "disagree": 0}, "on_each_pair's_order": {"agree": 1, "disagree": 0}, "mean_difference": 0.005, "mean_absolute_difference_as_percent_of_the_mean_size": 0.3, "mean_absolute_difference_in_changes_between_members_as_percent_of_their_mean_size": 1.0}, "rev-vdW-DF2 against r²SCAN+rVV10": {"on_each_member's_sign": {"agree": 2, "disagree": 0}, "on_each_pair's_order": {"agree": 1, "disagree": 0}, "mean_difference": -0.05, "mean_absolute_difference_as_percent_of_the_mean_size": 4.0, "mean_absolute_difference_in_changes_between_members_as_percent_of_their_mean_size": 12.0}, "PBE0-D3(BJ) against r²SCAN+rVV10": {"on_each_member's_sign": {"agree": 2, "disagree": 0}, "on_each_pair's_order": {"agree": 1, "disagree": 0}, "mean_difference": 0.02, "mean_absolute_difference_as_percent_of_the_mean_size": 2.0, "mean_absolute_difference_in_changes_between_members_as_percent_of_their_mean_size": 6.0}}}, {"quantity": "the lowest energy of reaction, in eV", "methods_and_checks": ["Plane-wave PAW DFT in VASP 6.6.1, at Γ, in periodic amorphous cells with no surface, which a learned potential quenched or annealed and DFT relaxed. The learned potential PET-MAD searched the bonds, and r²SCAN+rVV10 repeated a few. The other methods are single points at its structures. A molecule H–Y splits across a bond M–X, to give M–Y and X–H. It reacts, with no second one to help it, and energies have no zero-point term. A top is a path's highest saddle, and its barrier counts from the lowest minimum found before it, inside the film. A lowest value is among the few bonds that DFT repeated, and a typical one is a mean over about three near the potential's median. Energies over the free gas include the strain of making room in a cell of fixed volume, which a surface would spare, and which can outweigh the bonds' own energies in a dense film or for a large molecule. At a metal, Y usually ends among several cations, of which M is only one and needn't be the nearest, so a film's different bonds can give much the same products. In a silicate X may have no second Si, so that the reaction there cuts no bridge between two Si. These reactions missed our thin check against measurements: the lowest energies of reaction were about 1.1 eV (530%) too low, the measured ones lay between our lowest and typical ones, and one of three orders was wrong. In small molecules all four functionals put such tops about 0.2 eV (15%) under CCSD(T)'s, so their agreement doesn't bound the error. A typical value is also unsure by about 0.2 eV (11 to 27%), from the choice of bonds. In films with a metal, a harder search moved values by up to 0.4 eV (about half their size), and a large molecule's typical ones by far more."], "members": [{"member": "Si–O", "r²SCAN+rVV10": -0.24, "r²SCAN": 0.0, "rev-vdW-DF2": -0.08, "PBE0-D3(BJ)": -0.22}, {"member": "Si–Si", "r²SCAN+rVV10": -0.93, "r²SCAN": -0.71, "rev-vdW-DF2": -0.69, "PBE0-D3(BJ)": -0.83}], "agreement": {"margin": 0.1, "all methods": {"on_each_member's_sign": {"agree": 1, "disagree": 0, "too_close_to_tell": 1}, "on_each_pair's_order": {"agree": 1, "disagree": 0}}, "r²SCAN against r²SCAN+rVV10": {"on_each_member's_sign": {"agree": 1, "disagree": 0, "too_close_to_tell": 1}, "on_each_pair's_order": {"agree": 1, "disagree": 0}, "mean_difference": 0.23, "mean_absolute_difference_as_percent_of_the_mean_size": 39.3, "mean_absolute_difference_in_changes_between_members_as_percent_of_their_mean_size": 2.9}, "rev-vdW-DF2 against r²SCAN+rVV10": {"on_each_member's_sign": {"agree": 1, "disagree": 0, "too_close_to_tell": 1}, "on_each_pair's_order": {"agree": 1, "disagree": 0}, "mean_difference": 0.2, "mean_absolute_difference_as_percent_of_the_mean_size": 34.2, "mean_absolute_difference_in_changes_between_members_as_percent_of_their_mean_size": 11.6}, "PBE0-D3(BJ) against r²SCAN+rVV10": {"on_each_member's_sign": {"agree": 2, "disagree": 0}, "on_each_pair's_order": {"agree": 1, "disagree": 0}, "mean_difference": 0.06, "mean_absolute_difference_as_percent_of_the_mean_size": 10.3, "mean_absolute_difference_in_changes_between_members_as_percent_of_their_mean_size": 11.6}}}, {"quantity": "a typical top over the free gas, in eV", "methods_and_checks": ["Plane-wave PAW DFT in VASP 6.6.1, at Γ, in periodic amorphous cells with no surface, which a learned potential quenched or annealed and DFT relaxed. The learned potential PET-MAD searched the bonds, and r²SCAN+rVV10 repeated a few. The other methods are single points at its structures. A molecule H–Y splits across a bond M–X, to give M–Y and X–H. It reacts, with no second one to help it, and energies have no zero-point term. A top is a path's highest saddle, and its barrier counts from the lowest minimum found before it, inside the film. A lowest value is among the few bonds that DFT repeated, and a typical one is a mean over about three near the potential's median. Energies over the free gas include the strain of making room in a cell of fixed volume, which a surface would spare, and which can outweigh the bonds' own energies in a dense film or for a large molecule. At a metal, Y usually ends among several cations, of which M is only one and needn't be the nearest, so a film's different bonds can give much the same products. In a silicate X may have no second Si, so that the reaction there cuts no bridge between two Si. These reactions missed our thin check against measurements: the lowest energies of reaction were about 1.1 eV (530%) too low, the measured ones lay between our lowest and typical ones, and one of three orders was wrong. In small molecules all four functionals put such tops about 0.2 eV (15%) under CCSD(T)'s, so their agreement doesn't bound the error. A typical value is also unsure by about 0.2 eV (11 to 27%), from the choice of bonds. In films with a metal, a harder search moved values by up to 0.4 eV (about half their size), and a large molecule's typical ones by far more."], "members": [{"member": "Si–O", "note": "It's over 3 bonds. M and X stay bonded at 1 of them.", "r²SCAN+rVV10": 1.86, "r²SCAN": 2.13, "rev-vdW-DF2": 1.84, "PBE0-D3(BJ)": 1.89}, {"member": "Si–Si", "note": "It's over 3 bonds. The potential found a path of this reaction's own at only 4 of 24 random bonds. ", "r²SCAN+rVV10": 2.81, "r²SCAN": 3.09, "rev-vdW-DF2": 2.82, "PBE0-D3(BJ)": 2.96}], "agreement": {"margin": 0.1, "all methods": {"on_each_member's_sign": {"agree": 2, "disagree": 0}, "on_each_pair's_order": {"agree": 1, "disagree": 0}}, "r²SCAN against r²SCAN+rVV10": {"on_each_member's_sign": {"agree": 2, "disagree": 0}, "on_each_pair's_order": {"agree": 1, "disagree": 0}, "mean_difference": 0.275, "mean_absolute_difference_as_percent_of_the_mean_size": 11.8, "mean_absolute_difference_in_changes_between_members_as_percent_of_their_mean_size": 1.1}, "rev-vdW-DF2 against r²SCAN+rVV10": {"on_each_member's_sign": {"agree": 2, "disagree": 0}, "on_each_pair's_order": {"agree": 1, "disagree": 0}, "mean_difference": -0.005, "mean_absolute_difference_as_percent_of_the_mean_size": 0.6, "mean_absolute_difference_in_changes_between_members_as_percent_of_their_mean_size": 3.2}, "PBE0-D3(BJ) against r²SCAN+rVV10": {"on_each_member's_sign": {"agree": 2, "disagree": 0}, "on_each_pair's_order": {"agree": 1, "disagree": 0}, "mean_difference": 0.09, "mean_absolute_difference_as_percent_of_the_mean_size": 3.9, "mean_absolute_difference_in_changes_between_members_as_percent_of_their_mean_size": 12.6}}}, {"quantity": "a typical barrier, in eV", "methods_and_checks": ["Plane-wave PAW DFT in VASP 6.6.1, at Γ, in periodic amorphous cells with no surface, which a learned potential quenched or annealed and DFT relaxed. The learned potential PET-MAD searched the bonds, and r²SCAN+rVV10 repeated a few. The other methods are single points at its structures. A molecule H–Y splits across a bond M–X, to give M–Y and X–H. It reacts, with no second one to help it, and energies have no zero-point term. A top is a path's highest saddle, and its barrier counts from the lowest minimum found before it, inside the film. A lowest value is among the few bonds that DFT repeated, and a typical one is a mean over about three near the potential's median. Energies over the free gas include the strain of making room in a cell of fixed volume, which a surface would spare, and which can outweigh the bonds' own energies in a dense film or for a large molecule. At a metal, Y usually ends among several cations, of which M is only one and needn't be the nearest, so a film's different bonds can give much the same products. In a silicate X may have no second Si, so that the reaction there cuts no bridge between two Si. These reactions missed our thin check against measurements: the lowest energies of reaction were about 1.1 eV (530%) too low, the measured ones lay between our lowest and typical ones, and one of three orders was wrong. In small molecules all four functionals put such tops about 0.2 eV (15%) under CCSD(T)'s, so their agreement doesn't bound the error. A typical value is also unsure by about 0.2 eV (11 to 27%), from the choice of bonds. In films with a metal, a harder search moved values by up to 0.4 eV (about half their size), and a large molecule's typical ones by far more."], "members": [{"member": "Si–O", "note": "It's over 3 bonds. M and X stay bonded at 1 of them.", "r²SCAN+rVV10": 2.26, "r²SCAN": 2.28, "rev-vdW-DF2": 2.16, "PBE0-D3(BJ)": 2.25}, {"member": "Si–Si", "note": "It's over 3 bonds. The potential found a path of this reaction's own at only 4 of 24 random bonds. ", "r²SCAN+rVV10": 2.93, "r²SCAN": 2.93, "rev-vdW-DF2": 2.88, "PBE0-D3(BJ)": 3.03}], "agreement": {"margin": 0.1, "all methods": {"on_each_member's_sign": {"agree": 2, "disagree": 0}, "on_each_pair's_order": {"agree": 1, "disagree": 0}}, "r²SCAN against r²SCAN+rVV10": {"on_each_member's_sign": {"agree": 2, "disagree": 0}, "on_each_pair's_order": {"agree": 1, "disagree": 0}, "mean_difference": 0.01, "mean_absolute_difference_as_percent_of_the_mean_size": 0.4, "mean_absolute_difference_in_changes_between_members_as_percent_of_their_mean_size": 3.0}, "rev-vdW-DF2 against r²SCAN+rVV10": {"on_each_member's_sign": {"agree": 2, "disagree": 0}, "on_each_pair's_order": {"agree": 1, "disagree": 0}, "mean_difference": -0.075, "mean_absolute_difference_as_percent_of_the_mean_size": 2.9, "mean_absolute_difference_in_changes_between_members_as_percent_of_their_mean_size": 7.5}, "PBE0-D3(BJ) against r²SCAN+rVV10": {"on_each_member's_sign": {"agree": 2, "disagree": 0}, "on_each_pair's_order": {"agree": 1, "disagree": 0}, "mean_difference": 0.045, "mean_absolute_difference_as_percent_of_the_mean_size": 2.1, "mean_absolute_difference_in_changes_between_members_as_percent_of_their_mean_size": 16.4}}}, {"quantity": "a typical energy of reaction, in eV", "methods_and_checks": ["Plane-wave PAW DFT in VASP 6.6.1, at Γ, in periodic amorphous cells with no surface, which a learned potential quenched or annealed and DFT relaxed. The learned potential PET-MAD searched the bonds, and r²SCAN+rVV10 repeated a few. The other methods are single points at its structures. A molecule H–Y splits across a bond M–X, to give M–Y and X–H. It reacts, with no second one to help it, and energies have no zero-point term. A top is a path's highest saddle, and its barrier counts from the lowest minimum found before it, inside the film. A lowest value is among the few bonds that DFT repeated, and a typical one is a mean over about three near the potential's median. Energies over the free gas include the strain of making room in a cell of fixed volume, which a surface would spare, and which can outweigh the bonds' own energies in a dense film or for a large molecule. At a metal, Y usually ends among several cations, of which M is only one and needn't be the nearest, so a film's different bonds can give much the same products. In a silicate X may have no second Si, so that the reaction there cuts no bridge between two Si. These reactions missed our thin check against measurements: the lowest energies of reaction were about 1.1 eV (530%) too low, the measured ones lay between our lowest and typical ones, and one of three orders was wrong. In small molecules all four functionals put such tops about 0.2 eV (15%) under CCSD(T)'s, so their agreement doesn't bound the error. A typical value is also unsure by about 0.2 eV (11 to 27%), from the choice of bonds. In films with a metal, a harder search moved values by up to 0.4 eV (about half their size), and a large molecule's typical ones by far more."], "members": [{"member": "Si–O", "note": "It's over 3 bonds. M and X stay bonded at 1 of them.", "r²SCAN+rVV10": 1.1, "r²SCAN": 1.37, "rev-vdW-DF2": 1.15, "PBE0-D3(BJ)": 1.1}, {"member": "Si–Si", "note": "It's over 3 bonds. The potential found a path of this reaction's own at only 4 of 24 random bonds.", "r²SCAN+rVV10": 0.19, "r²SCAN": 0.44, "rev-vdW-DF2": 0.39, "PBE0-D3(BJ)": 0.27}], "agreement": {"margin": 0.1, "all methods": {"on_each_member's_sign": {"agree": 2, "disagree": 0}, "on_each_pair's_order": {"agree": 1, "disagree": 0}}, "r²SCAN against r²SCAN+rVV10": {"on_each_member's_sign": {"agree": 2, "disagree": 0}, "on_each_pair's_order": {"agree": 1, "disagree": 0}, "mean_difference": 0.26, "mean_absolute_difference_as_percent_of_the_mean_size": 40.3, "mean_absolute_difference_in_changes_between_members_as_percent_of_their_mean_size": 2.2}, "rev-vdW-DF2 against r²SCAN+rVV10": {"on_each_member's_sign": {"agree": 2, "disagree": 0}, "on_each_pair's_order": {"agree": 1, "disagree": 0}, "mean_difference": 0.125, "mean_absolute_difference_as_percent_of_the_mean_size": 19.4, "mean_absolute_difference_in_changes_between_members_as_percent_of_their_mean_size": 16.5}, "PBE0-D3(BJ) against r²SCAN+rVV10": {"on_each_member's_sign": {"agree": 2, "disagree": 0}, "on_each_pair's_order": {"agree": 1, "disagree": 0}, "mean_difference": 0.04, "mean_absolute_difference_as_percent_of_the_mean_size": 6.2, "mean_absolute_difference_in_changes_between_members_as_percent_of_their_mean_size": 8.8}}}]}